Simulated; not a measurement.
{"formula": "AcTh2GeN5", "space_group": "I4/mcm", "property": "Bader charges", "method": {"name": "r²SCAN, with Bader's analysis of the density", "program": "our DFT code", "known_error": "In our tests on over 100 crystals, our DFT code's and VASP's mean charges of an element differed by 0.01 e in the median, and by about 0.3 e at most, in perchlorates, where our DFT code's match a calculation with all the electrons."}, "notes": ["A Bader charge is not an oxidation state: in a salt it's usually smaller, and in an alloy it also counts how the atoms share the space.", "Our own script averages the atoms' charges, and gives any maximum of the density on a bond between two like atoms of a non-metal or metalloid to those atoms.", "The values leave out spin–orbit coupling.", "The remaining notes are on the crystal's structure and ground state.", "The gap in r²SCAN is typically 20 to 30% too narrow, by our tests."], "structure": {"cell": {"a": 6.885, "c": 11.481}, "sites": [["Ac", "4a", 0, 0, 0.25], ["Th", "8h", 0.1827, 0.6827, 0], ["Ge", "4b", 0, 0.5, 0.25], ["N", "4c", 0, 0, 0], ["N", "16l", 0.1436, 0.6436, 0.3581]], "relaxed_in": "r²SCAN", "starting_structure": "a calculated one from the Alexandria database"}, "values": {"mean_charges_e": {"Ac": 2.1, "Th": 2.41, "Ge": 1.9, "N": -1.76}, "mean_basin_volumes_Å3": {"Ac": 21.4, "Th": 17.7, "Ge": 9.0, "N": 14.0}}, "ground_state": {"method": "r²SCAN", "program": "our DFT code", "energy_above_hull_meV_per_atom": 0, "magnetic_order": "none"}, "run_times": {"this_property": ["Our DFT code, r²SCAN single point with Bader charges (18 atoms, 144 k-points): 31 s on 4 vCPUs (Intel Xeon)."]}}